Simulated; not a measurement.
{"formula": "Ca3Rh2Zn3", "space_group": "Pnma", "property": "electric field gradients and quadrupole couplings", "method": {"name": "r²SCAN", "program": "dft", "known_error": "In our tests on 74 crystals, 83 quadrupole couplings of various elements lay typically 10% from the measured ones, and within 25% four times in five, though small ones can be far off."}, "notes": ["The gradients are for atoms at rest. Vzz is the tensor's principal value of largest size. A coupling is the size of eQVzz/h, for the isotope's tabulated quadrupole moment Q (Stone, IAEA, INDC(NDS)-0833, 2021). A site's number counts its element's sites in the structure's order."], "caution": "Some of these results are doubtful; see the notes after them.", "structure": {"cell": {"a": 7.832, "b": 15.14, "c": 5.73}, "sites": [["Ca", "4c", 0.1816, 0.25, 0.1248], ["Ca", "8d", 0.0398, 0.1054, 0.6158], ["Rh", "8d", 0.1194, 0.6055, 0.8872], ["Zn", "4c", 0.3382, 0.25, 0.5919], ["Zn", "8d", 0.1722, 0.0369, 0.1084]], "relaxed_in": "r²SCAN", "starting_structure": "a calculated one from the Alexandria database"}, "values": {"sites": {"Ca1": {"Vzz_1e21_V_per_m2": 3.13, "asymmetry": 0.23, "isotope": "43Ca", "quadrupole_coupling_size_MHz": 3.09, "highest_NQR_line_MHz": 0.658}, "Ca2": {"Vzz_1e21_V_per_m2": -3.0, "asymmetry": 0.76, "isotope": "43Ca", "quadrupole_coupling_size_MHz": 2.96, "highest_NQR_line_MHz": 0.595}, "Rh": {"Vzz_1e21_V_per_m2": -2.85, "asymmetry": 0.96}, "Zn1": {"Vzz_1e21_V_per_m2": -8.04, "asymmetry": 0.6, "Vzz_axis": "along b", "isotope": "67Zn", "quadrupole_coupling_size_MHz": 23.7, "highest_NQR_line_MHz": 6.71}, "Zn2": {"Vzz_1e21_V_per_m2": 7.21, "asymmetry": 0.47, "Vzz_axis": "at 84° to its shortest bond (to Rh)", "isotope": "67Zn", "quadrupole_coupling_size_MHz": 21.3, "highest_NQR_line_MHz": 6.13}}}, "ground_state": {"method": "r²SCAN", "program": "dft", "energy_above_hull_meV_per_atom": 4, "magnetic_order": "none"}, "notes_on_the_results": {"notes": ["At Ca1, Ca2 and Rh, a coarser mesh of k-points may change the gradient by up to a quarter, or by 0.04 × 10²¹ V/m² where it is small.", "Where the asymmetry is near 1, Vzz's sign and axis say little."]}, "run_times": {"this_property": ["r²SCAN single point with electric field gradients, 2 runs (32 atoms): 14 s (80 k-points) and 62 s (168 k-points) on 16 vCPUs."]}}